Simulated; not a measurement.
{"formula": "LaIn3", "space_group": "P6_3/mmc", "property": "optical response and colour of a metal", "method": {"name": "r²SCAN", "program": "dft", "known_error": "In our tests on 21 metals, its reflectance near 633 nm missed the measured one by 4 percentage points in the median, but by 19 to 28 in copper, TiN and AuAl₂, and in an earlier test by 38 in VN."}, "notes": ["The spectrum is that of independent particles, without local fields or spin–orbit coupling. The free electrons' damping isn't calculated, but taken as 0.1 eV. The transitions between bands are smeared by 0.1 eV, and their lifetimes, which would smooth peaks and dips, are left out.", "A reflectance is a flat surface's at normal incidence, and the colour is that of its mirror reflection in daylight. They and ε are means over polarisations. The film is free-standing and has that mean ε, and the sunlight is AM1.5G. The sphere is far smaller than the wavelength, and a value for a range is a mean over photon energy.", "r²SCAN misplaces the f levels of La, so the transitions from or to them are unreliable.", "The lowest plasmon is taken as the first energy at which ε₁ rises through zero with an ε₂ under 2, or under 5 if that zero is sharp. The strongest peak of energy loss can lie far higher. Over 8 eV ε₁ often grazes zero, so the plasmon can be many eV wide, and another zero could have counted. Its energy hasn't been tested against measurement."], "values": {"unscreened_plasma_energy_of_free_electrons_eV": 4.0, "least_unscreened_plasma_energy_over_polarisations_eV": 3.72, "polarisation_of_plasmon_and_onset": "along c", "lowest_plasmon_eV": 11.71, "interband_onset_eV": null, "reflectance_percent": {"450 nm": 67, "550 nm": 72, "633 nm": 73, "650 nm": 73}, "permittivity_at_633_nm": {"ε1": -18, "ε2": 23}, "interband_ε2": {"0.5 eV": 84, "0.75 eV": 74, "1 eV": 65, "1.25 eV": 56, "1.5 eV": 39, "2 eV": 21, "3 eV": 7.8, "5 eV": 6.9}, "plasmonic_quality_−ε1/ε2_at_633_nm": 0.79, "colour_CIELAB": {"L*": 88, "a*": -1, "b*": 4, "C*": 5}, "sunlight_absorbed_by_an_opaque_piece_percent": 29, "daylight_through_a_10_nm_film_percent": 21, "width_of_hyperbolic_range_eV": 0.0, "absorption_of_a_small_sphere_in_water_um2_per_um3": {"400 to 700 nm": 17, "700 to 1350 nm": 2.8}, "mean_interband_ε2_from_800_to_2500_nm": 63}, "structure": {"cell": {"a": 6.848, "c": 10.628}, "sites": [["La", "2a", 0, 0, 0], ["La", "2c", "1/3", "2/3", 0.25], ["In", "6g", 0.5, 0, 0], ["In", "6h", 0.8192, 0.6384, 0.25]], "relaxed_in": "r²SCAN", "starting_structure": "a calculated one from the Alexandria database"}, "ground_state": {"method": "r²SCAN", "program": "dft", "energy_above_hull_meV_per_atom": 0, "magnetic_order": "none"}, "notes_on_the_results": {"notes": ["The free electrons' plasma energy is 4.00 eV (3.7 across c and 4.5 along c). The plasmon is given for light polarised along c, where the crystal conducts best. That polarisation's ε₁ first rises through zero at 0.82 eV, but with an ε₂ of 67 that is too damped to count as a plasmon. The lowest zero that is sharp, or has little loss, is the plasmon at 11.71 eV.", "For light polarised along c, the ε₂ of the transitions between bands is already over 1 at 0.3 eV, the lowest energy that is looked at, so no onset is given. A clear window, in which it stays under 1 just above the plasmon, is looked for only where the plasmon lies under 5 eV.", "The absorption of a small sphere of it in water has no strong, clear peak between 0.5 and 5 eV, but rises to 76 μm² per μm³ by 5 eV. The sphere's plasmon needs ε₁ near −3.5 and a small ε₂.", "From 0.82 eV to 0.95 eV, ε₁ is negative for one polarisation and positive for another. But to count as hyperbolic it has to be larger in size than ε₂ in both, and no such range is 0.05 eV wide. Within that stretch it comes nearest at 0.88 eV, where ε is −9.8 + 74i across c and 2.6 + 69i along c."]}, "run_times": {"this_property": ["r²SCAN single point with independent-particle optics (16 atoms, 196 k-points, 268 bands, k·p interpolation between the k-points): 6.4 min on 4 vCPUs (Intel Xeon)."]}}